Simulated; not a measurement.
{"formula": "ScCuZnIn", "space_group": "F-43m", "property": "optical response and colour of a metal", "method": {"name": "r²SCAN", "program": "dft", "known_error": "In our tests on 21 metals, its reflectance near 633 nm missed the measured one by 4 percentage points in the median, but by 19 to 28 in copper, TiN and AuAl₂, and in an earlier test by 38 in VN."}, "notes": ["The spectrum is that of independent particles, without local fields or spin–orbit coupling. The free electrons' damping isn't calculated, but taken as 0.1 eV. The transitions between bands are smeared by 0.1 eV, and their lifetimes, which would smooth peaks and dips, are left out.", "A reflectance is a flat surface's at normal incidence, and the colour is that of its mirror reflection in daylight. They and ε are means over polarisations. The film is free-standing and has that mean ε, and the sunlight is AM1.5G. The sphere is far smaller than the wavelength, and a value for a range is a mean over photon energy.", "r²SCAN puts the filled d bands of Cu too high, so any transitions from them begin too low, in a true metal by some tenths of an eV.", "The lowest plasmon is taken as the first energy at which ε₁ rises through zero with an ε₂ under 2, or under 5 if that zero is sharp. The strongest peak of energy loss can lie far higher. Over 8 eV ε₁ often grazes zero, so the plasmon can be many eV wide, and another zero could have counted. Its energy hasn't been tested against measurement."], "values": {"unscreened_plasma_energy_of_free_electrons_eV": 5.59, "lowest_plasmon_eV": 13.0, "interband_onset_eV": null, "reflectance_percent": {"450 nm": 49, "550 nm": 56, "633 nm": 58, "650 nm": 56}, "permittivity_at_633_nm": {"ε1": 6.1, "ε2": 31}, "interband_ε2": {"0.5 eV": 4.9, "0.75 eV": 7.1, "1 eV": 8.9, "1.25 eV": 11, "1.5 eV": 15, "2 eV": 31, "3 eV": 16, "5 eV": 10}, "colour_CIELAB": {"L*": 80, "a*": 2, "b*": 7, "C*": 7}, "sunlight_absorbed_by_an_opaque_piece_percent": 45, "daylight_through_a_10_nm_film_percent": 21, "absorption_of_a_small_sphere_in_water_um2_per_um3": {"400 to 700 nm": 13, "700 to 1350 nm": 6.6}, "mean_interband_ε2_from_800_to_2500_nm": 9.4}, "structure": {"cell": {"a": 6.463}, "sites": [["Sc", "4a", 0, 0, 0], ["Cu", "4c", 0.25, 0.25, 0.25], ["Zn", "4d", 0.75, 0.75, 0.75], ["In", "4b", 0.5, 0.5, 0.5]], "relaxed_in": "r²SCAN", "starting_structure": "a calculated one from the Open Quantum Materials Database"}, "ground_state": {"method": "r²SCAN", "program": "dft", "energy_above_hull_meV_per_atom": 65, "magnetic_order": "none"}, "notes_on_the_results": {"notes": ["The mean ε₁ first rises through zero at 1.13 eV, but with an ε₂ of 12 that is too damped to count as a plasmon. The lowest zero that is sharp, or has little loss, is the plasmon at 13.00 eV.", "Up to 8 eV, the mean ε₂ of the transitions between bands has local peaks of 31 at 2.0 eV and 17 at 3.9 eV. It is already over 1 at 0.3 eV, the lowest energy that is looked at, so no onset is given. A clear window, in which it stays under 1 just above the plasmon, is looked for only where the plasmon lies under 5 eV.", "Between 0.5 and 5 eV, a small sphere of it in water absorbs with its most prominent peak at 1.07 eV, where its cross-section for each volume is 9.3 μm² per μm³ and ε is −2.5 + 12i. By 5 eV that cross-section has risen further, to 51. The sphere's plasmon needs ε₁ near −3.5 and a small ε₂."]}, "run_times": {"this_property": ["r²SCAN single point with independent-particle optics (4 atoms, 1,024 k-points, 54 bands, k·p interpolation between the k-points): 24 s on 4 vCPUs (AMD EPYC)."]}}